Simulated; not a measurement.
{"formula": "CuMgInTe3", "space_group": "Cm", "property": "point defect", "of": {"defect": "Mg on Cu's site"}, "method": {"name": "r²SCAN+rVV10 supercell at one k-point, searched from several starting structures in PBEsol, corrected for its size, and set against HSE06's band edges", "program": "VASP 6.6.1, with our DFT code for the band edges and the permittivity, and pydefect 0.10.1 for the correction"}, "notes": ["Charges from +1 to −1 were calculated, in a supercell of 48 atoms whose images lie 10.9 Å apart. There, at one mean-value k-point, away from Γ, VASP relaxed twelve defect structures with PBEsol, and then, with r²SCAN+rVV10, the best at each charge that the defect held. A relaxation stops, often at its first step in the second functional, once it is predicted to gain under 4 meV more in the first or 8 meV in the second, and that gain is counted. One that runs out of steps may have up to 50 meV left. The size correction (after Kumagai and Oba) uses a static permittivity of 10.5 to 11.0 by axis.", "Only the nearest neighbours are listed, so longer bonds may be left out.", "The remaining notes are on the crystal's structure and ground state.", "r²SCAN+rVV10 puts Cu's and Ag's filled d levels too high, so such a compound's gap is typically 0.6 to 1.1 eV too narrow, and can close.", "With spin–orbit coupling a gap in r²SCAN+rVV10 is usually too narrow, so it needn't be nearer the real one than the gap without."], "caution": "Some of these results are doubtful; see the notes after them.", "structure": {"cell": {"a": 14.748, "b": 4.443, "c": 6.277, "beta": 115.18}, "sites": [["Cu", "2a", 0, 0, 0], ["Mg", "2a", 0.3384, 0, 0.3245], ["In", "2a", 0.6631, 0, 0.6373], ["Te", "2a", 0.1572, 0, 0.9131], ["Te", "2a", 0.4985, 0, 0.2042], ["Te", "2a", 0.8448, 0, 0.5957]], "relaxed_in": "r²SCAN+rVV10", "starting_structure": "a calculated one, made by putting other elements into a structure from the Materials Project or the Crystallography Open Database and relaxing it with the learned potential PET-OMat"}, "values": {"host_band_gap_eV": 1.42, "stable_charges": [1, 0], "transition_levels": [{"charges": "+1/0", "above_valence_band_eV": 1.4, "below_conduction_band_eV": 0.02, "kind": "shallow donor"}], "formation_energy_with_fermi_level_at_valence_band_top_eV": {"+1": -0.42, "0": 0.98, "-1": 2.61}, "formation_energy_with_fermi_level_in_mid_gap_eV": 0.29, "growth_for_these_energies": {"favours_the_defect": "most", "chemical_potentials_from_elements_at_0_K_eV": {"Mg": -1.6, "Cu": 0.0}, "in_equilibrium_with": ["the phases into which the crystal would decompose, in its place", "solid MgTe from the Materials Project", "solid CuInTe₂ from the Materials Project", "solid InTe (structure by analogy)"]}, "opposite_growth": {"chemical_potentials_from_elements_at_0_K_eV": {"Mg": -1.97, "Cu": -0.07}, "in_equilibrium_with": ["the phases into which the crystal would decompose, in its place", "solid MgTe from the Materials Project", "solid Cu₅Te₄ from our own calculations", "solid MgTe₂ from the Materials Project"], "adds_to_formation_energy_eV": 0.3}}, "ground_state": {"method": "r²SCAN+rVV10", "program": "our DFT code", "energy_above_hull_meV_per_atom": 27, "magnetic_order": "none"}, "notes_on_the_results": {"notes": ["Aligned by the mean electrostatic potential, HSE06's valence-band top lies 0.45 eV below r²SCAN+rVV10's, and its conduction-band bottom 0.12 eV above r²SCAN+rVV10's, whose gap is 0.86 eV with the supercell's settings. These values leave out spin–orbit coupling, which narrows the ground state's gap by 0.12 eV. Unless it is said below, a deep level stays put while those edges move, so its depth changes by that edge's shift.", "The level (+1/0) is shallow: no deeper state of its electron was found by a search that began in PBEsol, and a hydrogen-like model with a calculated band mass of 0.14 free-electron masses binds it by roughly 0.017 eV. No negative state was found to be stable in the gap (though the crossing (+1/−1) lies only 0.09 eV inside the conduction band).", "At a charge of +1, it has 4 Te at 2.75 to 2.78 Å, where Cu had 4 Te at 2.57 to 2.60 Å.", "At a charge of −1 it or the atoms near it can rearrange, but the best such structure that was found misses being stable by 0.21 eV where it comes nearest: it has 4 Te at 2.73 to 2.81 Å, where Cu had 4 Te at 2.57 to 2.60 Å, and 2 In atoms have moved 1.0 Å off their sites.", "These energies put the crystal 27 meV per atom above its competing phases of other formulas, which is within the functional's error, so it is taken as level with them, which narrows the chemical potentials' range or fixes them.", "At a charge of −1 at least one starting structure didn't settle, or rearranged the whole cell, and is left out.", "With the Fermi level less than 0.42 eV above the valence-band top its energy is below zero, so it would form until it had pushed the Fermi level back."], "on_the_method": {"known_error": "This sort of defect wasn't checked systematically, but donors' levels deeper than 0.1 eV were 0.4 eV from measured ones on average, and anion vacancies' 0.6 eV; formation energies were 0.5 eV off for Schottky and Frenkel pairs, nearly all in halides, and a like calculation of neutral oxygen vacancies was 0.8 eV off."}}, "run_times": {"this_property": ["Our DFT code, r²SCAN single point, 2 runs (6 atoms): 12 s (48 k-points) and 22 s (192 k-points) on 4 vCPUs (AMD EPYC).", "Our DFT code, r²SCAN single point with band energies, 2 runs (6 atoms, 135 k-points): 18 s (bands at 22 k-points) and 35 s (bands at 164 k-points) on 4 vCPUs (AMD EPYC).", "Our DFT code, HSE06 single point with band energies (6 atoms, 72 k-points, bands at 3 k-points): 80 s on 16 vCPUs (AMD EPYC).", "Our DFT code, r²SCAN single point with band energies (6 atoms, 135 k-points, bands at 4 k-points): 12 s on 4 vCPUs (Intel Xeon 6975P-C).", "Our DFT code, r²SCAN DFPT Γ-point phonons, permittivity and Born charges with their ground state (6 atoms, 135 k-points, further k-points of its own for the field's response): 4.6 min on 4 vCPUs (Intel Xeon 6975P-C).", "pydefect, finite-size charge corrections, 19 runs: 1 to 5 s each on 4 vCPUs, summing to 54 s.", "Its runs, timed or not, include those on the perfect crystal, and any on an element, but not those behind its hull of competing phases."]}}